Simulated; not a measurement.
{"formula": "Mg2Co5SiB2", "space_group": "P4/mbm", "property": "relaxed structure and formation energy", "method": {"name": "r²SCAN", "program": "dft", "known_error": "On alloys and other crystals with few anions or none in our tests, it missed measured formation enthalpies by 0.05 eV per atom and volumes by 1.5% on average. Its competing phases and elements may have used any of our builds. Put on one zero, their energies agreed within 0.13 meV per atom in nine of ten, but about one magnetic run in fifty ended in another state."}, "notes": ["A learned potential took the relaxation's first steps, and DFT finished it. No distortion of lower symmetry was looked for, except any that an order of spins or orbitals brings, so the crystal may be unstable against one.", "The hull is built from a list of measured and predicted phases of these elements, in the same method. Most of those were relaxed by a learned potential and then loosely by DFT, which in a few left the potential's cell as it was.", "In our tests the cohesive energies of 22 transition metals missed by 0.4 eV per atom on average, and a compound carries its elements' errors in proportion.", "The states at the Fermi level are averaged over about 0.1 eV.", "A label such as Co1 counts that element's sites, in the structure's order.", "Our list of phases has no other structure of this formula, so none was compared.", "r²SCAN puts the magnetic metals Cr, Fe and Co too low in energy beside many of their compounds, so one that has been made can seem unstable, most of all where that element is among its competing phases. In our tests, the formation energies of CoSb, Co₂P, Zr₂Co, HfCo₂, FeGe, FeSi and Cr₃Si lay about 0.1 to 0.2 eV per atom above measured ones, but those of Pt's alloys with Cr or Fe (CrPt₃, FePt, FePt₃ and Fe₃Pt) lay about as far below."], "structure": {"cell": {"a": 8.645, "c": 2.72}, "sites": [["Mg", "4g", 0.1755, 0.6755, 0], ["Co", "2c", 0, 0.5, 0.5], ["Co", "8j", 0.0689, 0.2133, 0.5], ["Si", "2a", 0, 0, 0], ["B", "4g", 0.3768, 0.8768, 0]], "relaxed_in": "r²SCAN", "before_relaxation": {"source": "a calculated one from the Alexandria database", "space_group": "P4/mbm", "cell": {"a": 8.736, "c": 2.74}, "sites": [["Mg", "4g", 0.1755, 0.6755, 0], ["Co", "2c", 0, 0.5, 0.5], ["Co", "8j", 0.0689, 0.2133, 0.5], ["Si", "2a", 0, 0, 0], ["B", "4g", 0.3771, 0.8771, 0]]}}, "values": {"formation_energy_eV_per_atom": -0.278, "energy_above_hull_meV_per_atom": 0, "cohesive_energy_eV_per_atom": 4.69, "band_gap_eV": 0.0, "states_at_fermi_level_per_eV_per_atom": 0.22, "unenhanced_sommerfeld_coefficient_mJ_per_K2_per_mol_of_atoms": 0.52, "density_g_per_cm3": 6.42, "volume_Å3_per_atom": 10.16, "magnetic_order": "none", "dimensions_of_bonding": 3, "is_polar": false, "nearest_neighbours_Å": {"Co–B": 2.02, "Co–Si": 2.37, "Mg–B": 2.46}, "neighbours": {"Mg": "3 B (1 at 2.46 and 2 at 2.62 Å), 10 Co (2 at 2.54, 4 at 2.61 and 4 at 2.69 Å) and 2 Mg at 2.72 Å", "Co1": "4 B at 2.03 Å, 4 Mg at 2.54 Å and 6 Co (4 at 2.55 and 2 at 2.72 Å)", "Co2": "2 B at 2.02 Å (85° apart), 2 Si at 2.37 Å, 6 Co at 2.55 to 2.74 Å and 4 Mg (2 at 2.61 and 2 at 2.69 Å)", "Si": "8 Co at 2.37 Å and 2 Si at 2.72 Å", "B": "6 Co (4 at 2.02 and 2 at 2.03 Å) and 3 Mg (1 at 2.46 and 2 at 2.62 Å)"}, "shortest_distances_of_other_pairs_Å": {"Mg–Si": 3.19}, "lowest_mixture_of_other_formulas": [{"formula": "Mg2Co3Si", "space_group": "R-3m", "share_of_atoms": 0.6, "formation_energy_eV_per_atom": -0.199, "structure_is_by_analogy": true}, {"formula": "CoB", "space_group": "Pnma", "share_of_atoms": 0.4, "formation_energy_eV_per_atom": -0.287, "structure_is_from": "the Materials Project"}], "energy_above_that_mixture_meV_per_atom": -44}, "notes_on_the_results": {"notes": ["The formation energy is relative to hcp Mg, ferromagnetic fcc Co (lower in r²SCAN than its usual form), diamond Si and α-rhombohedral B.", "The relaxed crystal is itself among the listed phases, one from Alexandria.", "No lower state came from starting with parallel or opposed spins.", "Its electrons could fill whole bands, but these overlap the next by at least 1.08 eV."]}, "run_times": {"relaxation_and_ground_state": ["The learned potential PET-OMat, first guess at the structure, which DFT may not use (20 atoms): 8 s on 4 vCPUs (Intel Xeon).", "r²SCAN single point, 6 runs (20 atoms): from 13 s (144 k-points, light settings) to 30 s (144 k-points, spin-polarised, light settings) on 4 vCPUs (AMD EPYC), summing to 2.2 min.", "r²SCAN single point, 6 runs: from 9 s (20 atoms, 450 k-points) to 18 s (20 atoms, 144 k-points, spin-polarised, light settings) on 16 vCPUs (AMD EPYC), summing to 78 s.", "r²SCAN relaxation (20 atoms, 180 k-points, 6 steps): 12 s on 16 vCPUs (AMD EPYC).", "r²SCAN single point with band energies (20 atoms, 224 k-points, bands at 122 k-points): 11 s on 16 vCPUs (AMD EPYC).", "Together these used 36 vCPU-minutes."]}}